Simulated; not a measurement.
{"formula": "AgHgSBr", "space_group": "Pmma", "property": "band gap", "method": {"name": "HSE06, without phonons or spin–orbit coupling, but for the values that name the coupling", "program": "dft", "known_error": "In our tests on 80 compounds of Cu or Ag, HSE06 missed the measured gap by 0.35 eV on average, and was usually too narrow."}, "notes": ["HSE06's band edges were sought on its k-mesh, at points where the ground state's bands lie at or near their edges, and where its own levels pointed to a narrower gap. So a place that symmetry doesn't fix is usually taken from those bands, and is only rough.", "The change that spin–orbit coupling makes to the gap is from HSE06 made self-consistent with it.", "Coordinates of k are in the reciprocal axes of the conventional cell.", "The remaining notes are on the crystal's structure and ground state.", "A real form can lie above another if it is made at high pressure or temperature. DFT can also misrank two forms, as r²SCAN puts rutile above anatase, and hcp Co above bcc."], "caution": "The crystal's structure or ground state is in some doubt; see the notes after the results.", "values": {"band_gap_eV": 2.39, "gap_type": "indirect", "valence_top_at": "near k = (0.5, 0.18, 0)", "conduction_bottom_at": "Γ", "least_direct_gap_eV": 2.69, "least_direct_gap_at": "near k = (0.03, 0.06, 0)", "band_gap_with_spin_orbit_eV": 2.37, "least_direct_gap_with_spin_orbit_eV": 2.65}, "structure": {"cell": {"a": 9.209, "b": 4.711, "c": 9.61}, "sites": [["Ag", "4i", 0.0864, 0, 0.2898], ["Hg", "2b", 0, 0.5, 0], ["Hg", "2f", 0.25, 0.5, 0.7277], ["S", "4j", -0.008, 0.5, 0.7521], ["Br", "2e", 0.25, 0, 0.0109], ["Br", "2e", 0.25, 0, 0.5259]], "relaxed_in": "r²SCAN+rVV10", "starting_structure": "a measured one from the Crystallography Open Database"}, "ground_state": {"method": "r²SCAN+rVV10", "program": "dft", "energy_above_hull_meV_per_atom": 10, "band_gap_eV": 1.6, "band_gap_with_spin_orbit_eV": 1.6, "magnetic_order": "none"}, "notes_on_the_results": {"notes": ["The remaining notes are on the crystal's structure and ground state.", "The crystal lies 10 meV per atom above another structure of this formula, one from our own calculations in space group Pbam."]}, "run_times": {"this_property": ["HSE06 single point with band energies, 2 runs (16 atoms): 26 s (8 k-points, bands at 3 k-points) and 60 s (45 k-points, bands at 11 k-points) on 16 vCPUs (AMD EPYC).", "HSE06+SOC single point with band energies (16 atoms, 8 k-points, bands at 3 k-points): 2.4 min on 32 vCPUs (AMD EPYC).", "Together these used 98 vCPU-minutes."]}}